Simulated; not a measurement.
{"formula": "C14H10CuO4", "space_group": "P2_1/c", "property": "orbital make-up of the electronic states", "method": {"name": "r²SCAN+rVV10, with Löwdin's projections of the states", "program": "our DFT code", "known_error": "In our tests on 61 crystals, our DFT code and VASP agreed within 0.05 eV on a centre and 1 point on a share nine times in ten, but another choice of orbitals often changes a share by 10 to 60% of itself, and typically moves a centre by 0.1 eV, or by 0.3 for an early metal's d and 0.7 for a metal's p."}, "notes": ["Our DFT code projects the states on free atoms' orbitals, made orthogonal by Löwdin's method, and our own script averages over energy, so counts and shares are approximate.", "A shell's centre is the mean energy of the middle 80% of its filled states, over all its element's atoms, and its marks are the means around their 10% and 90% points. Its count includes its share of the bonds, so a formally empty shell has one too.", "Energies are from the valence-band top, and states are counted down to −12 eV. A shell may have gaps between its marks, so its centre is a mean and needn't be a level. Weight in a distant band can pull a mark far out, and the centre too.", "The shares of the highest filled and the lowest empty state are means over any states that are degenerate with them. Those within 0.3 eV can differ, since a flatter band nearby can outweigh that state.", "The rest of the states lies in shells that aren't named, such as most elements' outer s, or in no orbital, as between the atoms. Most metals' empty p shells aren't projected on, so their neighbours' counts and shares take in part of that weight.", "The remaining notes are on the crystal's structure and ground state.", "r²SCAN binds monovalent Cu in oxides too weakly against divalent Cu and the metal, by about 0.1 eV for each Cu atom in our test against measurement. So it makes Cu₂O unstable against CuO and Cu, though the real one is stable.", "Without a U, the gap in r²SCAN+rVV10 of a compound with moments on an open d shell can be several times too narrow.", "r²SCAN+rVV10 can choose the wrong magnetic order, or give one to a crystal that really has none."], "caution": "Some of these results are doubtful; see the notes after them.", "values": {"filled_shells": {"Cu 3d": {"electrons_per_atom": 9.2, "centre_eV": -2.49, "lower_mark_eV": -4.9, "upper_mark_eV": -1.1}, "H 1s": {"electrons_per_atom": 0.7, "centre_eV": -5.99, "lower_mark_eV": -10.4, "upper_mark_eV": -3.8}, "C 2p": {"electrons_per_atom": 2.7, "centre_eV": -5.64, "lower_mark_eV": -10.5, "upper_mark_eV": -1.7}, "O 2p": {"electrons_per_atom": 4.7, "centre_eV": -4.35, "lower_mark_eV": -8.1, "upper_mark_eV": -1.1}}, "shares_within_0.3_eV_of_the_valence_band_top_percent": {"C 2p": 52, "O 2p": 36, "Cu 3d": 10, "the rest": 2}, "shares_within_0.3_eV_of_the_conduction_band_bottom_percent": {"Cu 3d": 61, "O 2p": 29, "C 2p": 3, "the rest": 6}, "shares_of_the_highest_filled_state_percent": {"C 2p": 55, "O 2p": 33, "Cu 3d": 10, "the rest": 1}, "shares_of_the_lowest_empty_state_percent": {"Cu 3d": 61, "O 2p": 29, "C 2p": 3, "the rest": 6}, "other_spins_edge_below_the_valence_band_top_eV": 0.1, "other_spins_edge_above_the_conduction_band_bottom_eV": 0.57, "top_and_bottom_have_opposite_spins": false}, "structure": {"cell": {"a": 3.635, "b": 13.387, "c": 11.563, "beta": 91.68}, "sites": [["Cu", "2a", 0, 0, 0], ["H", "4e", 0.0052, 0.209, 0.6664], ["H", "4e", 0.2313, 0.1618, 0.8488], ["H", "4e", 0.2972, 0.5738, 0.0211], ["H", "4e", 0.4054, 0.0396, 0.6714], ["H", "4e", 0.4594, 0.7434, 0.0109], ["C", "4e", 0.1405, 0.1399, 0.1623], ["C", "4e", 0.1422, 0.2331, 0.2176], ["C", "4e", 0.2752, 0.2393, 0.8263], ["C", "4e", 0.3084, 0.0478, 0.2072], ["C", "4e", 0.4481, 0.6037, 0.0959], ["C", "4e", 0.4559, 0.2037, 0.411], ["C", "4e", 0.5101, 0.5358, 0.1851], ["O", "4e", 0.0215, 0.6316, 0.4381], ["O", "4e", 0.2814, 0.5282, 0.6384]], "relaxed_in": "r²SCAN+rVV10", "starting_structure": "a measured one from the Crystallography Open Database"}, "ground_state": {"method": "r²SCAN+rVV10", "program": "our DFT code", "energy_above_hull_meV_per_atom": 277, "magnetic_order": "ferromagnetic", "kind_of_order_is_decided_in_this_method": false}, "notes_on_the_results": {"notes": ["What a shell has below the lowest energy that is counted, as in the 2s bands of N, O and F, is left out, so its count can be short. That limit may run through a band here, so the marks and centres of H 1s and C 2p may depend on it.", "The remaining notes are on the crystal's structure and ground state.", "Its volume ends 5% smaller than in the measured structure from which it began. The calculation leaves out thermal and zero-point expansion.", "The magnetic order is undecided, since the lowest states are too close to rank with confidence."]}, "run_times": {"this_property": ["Our DFT code, r²SCAN+rVV10 single point with density of states (58 atoms, 63 k-points, 375-point k-mesh for the density of states, spin-polarised): 3.7 min on 16 vCPUs (AMD EPYC)."]}}